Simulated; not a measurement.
{"formula": "ZrTi2Ga2", "space_group": "P4/mbm", "property": "plasma frequency and Fermi velocity", "method": {"name": "r²SCAN", "program": "The DFT code and BoltzTraP2 26.3.1", "known_error": "In our tests on 28 metals, its plasma frequencies missed the measured ones by 13% in the median and were mostly too high, most of all in the magnets Fe and FeSn, at 1.7 and 2.6 times the measured."}, "notes": ["BoltzTraP2 interpolated the bands from 165 irreducible k-points. The sums over the Fermi surface are at 300 K, without spin–orbit coupling. The plasma frequency is Drude's, unscreened. All electrons are taken to have one mean free path λ, which isn't calculated. Correlations that make electrons heavier are left out.", "These are the figures of the magnetic order that is given, and can change much with that order.", "The remaining notes are on the crystal's structure and ground state.", "r²SCAN can give a metal moments that are too large, or that the real one lacks, and can choose the wrong order."], "structure": {"cell": {"a": 7.316, "c": 3.263}, "sites": [["Zr", "2a", 0, 0, 0], ["Ti", "4h", 0.1765, 0.6765, 0.5], ["Ga", "4g", 0.3778, 0.8778, 0]], "relaxed_in": "r²SCAN", "starting_structure": "a calculated one from the Alexandria database"}, "values": {"plasma_frequency_eV": 2.26, "rms_fermi_velocity_1e5_m_per_s": 2.07, "resistivity_times_mean_free_path_1e-16_ohm_m2": 20.8, "lowest_plasma_frequency_eV": 1.6, "highest_plasma_frequency_eV": 3.2, "resistivity_times_mean_free_path_along_best_axis_1e-16_ohm_m2": 11.1, "resistivity_times_mean_free_path_along_worst_axis_1e-16_ohm_m2": 37.2}, "ground_state": {"method": "r²SCAN", "program": "dft", "energy_above_hull_meV_per_atom": 81, "magnetic_order": "antiferromagnetic"}, "notes_on_the_results": {"notes": ["The plasma frequency is 1.60 eV in the ab plane and 3.20 along c, with a root mean square of 2.26. On their own k-mesh, these sums have 0.79 states per eV and atom at the Fermi level.", "The resistivity times λ is 37.2 × 10⁻¹⁶ Ω m² in the ab plane and 11.1 along c, with a harmonic mean of 20.8."]}, "run_times": {"this_property": ["r²SCAN single point with band energies, 5 runs (20 atoms, 250 k-points, spin-polarised): from 63 s (bands at 36 k-points) to 2.0 min (bands at 165 k-points) on 16 vCPUs, summing to 8.3 min.", "BoltzTraP2, band interpolation and Boltzmann transport, 3 runs (20 atoms, 28 bands): from 4 s (36 irreducible k-points) to 5 s (165 irreducible k-points) on 4 vCPUs (Intel Xeon), summing to 13 s.", "Together these used 2.2 vCPU-hours."]}}